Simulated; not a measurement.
{"formula": "Sc2AuC", "space_group": "P6_3/mmc", "property": "magnetic ground state among collinear orders", "method": {"name": "r²SCAN", "program": "dft", "known_error": "On metals with no moment on V to Ni or in an f shell in our tests, it told rightly whether a magnet has a net moment or is an antiferromagnet in 4 of 7, gave moments to 7 of 18 that have no magnetic order, and made weak magnets' moments several times too large. Its competing phases and elements may have used any of our builds. Put on one zero, their energies agreed within 0.13 meV per atom in nine of ten, but about one magnetic run in fifty ended in another state."}, "notes": ["The moments are spins alone, and a site's is that within a sphere whose radius is about 0.4 of its atom's shortest bond.", "The values leave out spin–orbit coupling."], "caution": "Some of these results are doubtful; see the notes after them.", "values": {"magnetic_order": "antiferromagnetic", "kind_of_order_is_decided_in_this_method": false, "net_moment_μB_per_formula_unit": 0.0, "site_moments_μB": {"Sc": [0.06, -0.06]}, "list_of_orders": [{"order": "the ground state's order", "energy_meV_per_magnetic_atom": -4.4}, {"order": "parallel spins", "energy_meV_per_magnetic_atom": 0}, {"order": "no moments", "energy_meV_per_magnetic_atom": 1.9}]}, "structure": {"cell": {"a": 3.408, "c": 13.323}, "sites": [["Sc", "4f", "1/3", "2/3", 0.5901], ["Au", "2c", "1/3", "2/3", 0.25], ["C", "2a", 0, 0, 0]], "relaxed_in": "r²SCAN", "starting_structure": "a calculated one from the Open Quantum Materials Database"}, "ground_state": {"method": "r²SCAN", "program": "dft", "energy_above_hull_meV_per_atom": 31}, "notes_on_the_results": {"notes": ["By their coarse meshes of k-points, the list's energies can be several meV off.", "The magnetic order is undecided, since the lowest states are too close to rank with confidence. One of them has a net moment of 0.5 μB per formula unit, and the values are for another. Spins are opposed in all of the Sc–Sc pairs at 3.10 Å and in none at 3.41 Å. The spins form (001) layers 2.4 to 4.3 Å apart, two up and two down. Only some starts reach its moments, and DFT often gives such a metal moments that the real one lacks, so this one's may not be real.", "This is the lowest state found from seven collinear starts. The list's distances and energies, per Sc, are from rougher runs with fewer k-points, on the structure relaxed from parallel spins. With the two compared states relaxed and with the full k-points, this state lies 2.5 meV per Sc below parallel spins."]}}